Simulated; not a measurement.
{"formula": "Ti4Co5In", "space_group": "P4/mmm", "property": "magnetic moments under pressure", "method": {"name": "r²SCAN, from cells of slightly less and more volume with the shape and atoms relaxed, at 0 K", "program": "dft", "known_error": "In our tests of r²SCAN on three strongly magnetic metals, the net moment's fall with pressure was within 12% of the measured one in two of them, but three times too small in YFe₂, and in 29 crystals whose d ln m/d ln V was 1 or more, another meta-GGA found no magnetic order in half, and typically differed by a factor of two in the rest."}, "notes": ["The remaining notes are on the crystal's structure and ground state.", "r²SCAN puts the magnetic metals Cr, Fe and Co too low in energy beside many of their compounds, so one that has been made can seem unstable, most of all where that element is among its competing phases.", "r²SCAN can give a metal moments that are too large, or that the real one lacks, and can choose the wrong order."], "structure": {"cell": {"a": 3.007, "c": 15.143}, "sites": [["Ti", "2g", 0, 0, 0.0989], ["Ti", "2g", 0, 0, 0.2968], ["Co", "1c", 0.5, 0.5, 0], ["Co", "2h", 0.5, 0.5, 0.1954], ["Co", "2h", 0.5, 0.5, 0.3836], ["In", "1b", 0, 0, 0.5]], "relaxed_in": "r²SCAN", "starting_structure": "a calculated one from the Alexandria database"}, "values": {"log_moment_slope_with_log_volume": 1.87, "hydrostatic_bulk_modulus_GPa": 152}, "ground_state": {"method": "r²SCAN", "program": "dft", "energy_above_hull_meV_per_atom": 29, "magnetic_order": "ferromagnetic"}, "notes_on_the_results": {"notes": ["With 2% less and more volume (steps of 0.02 in ln V), and the shape and atoms relaxed, in the same magnetic order, the pressure changes by +3.19 and −2.91 GPa, which is a bulk modulus of 152 GPa. Each 1% of volume changes a by 0.32% and c by 0.36%.", "The integral of the spin density's size, which is 0.91 μB per atom, changes by −3.75% when squeezed and by +3.72% when stretched, so d ln m/d ln V is 1.87. The net moment changes by −0.052 and +0.049 μB per formula unit."]}, "run_times": {"this_property": ["r²SCAN relaxation in a fixed cell, 5 runs (10 atoms, 676 k-points, spin-polarised): from 22 s (2 steps) to 27 s (3 steps) on 16 vCPUs (AMD EPYC), summing to 2.1 min."]}}